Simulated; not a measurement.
{"formula": "In6IrO12", "space_group": "R-3", "property": "pair of antisites", "of": {"defect": "In and Ir on each other's sites", "charge": 0}, "method": {"name": "r²SCAN supercell, relaxed in a fixed cell", "program": "dft", "known_error": "It wasn't checked against measurement; in our tests larger cells changed it by up to 0.52 eV, and may change it by more where the two atoms aren't neighbours or leave their sites."}, "notes": ["Two nearby atoms of unlike elements, from among In and Ir, were exchanged in an antiferromagnetic supercell of 114 atoms that repeats every 11.3 Å, and all atoms were relaxed in the fixed cell.", "Only the neutral defect was calculated, though in a crystal with a gap a charged one may cost less.", "The values leave out spin–orbit coupling.", "The remaining notes are on the crystal's structure and ground state.", "With spin–orbit coupling a gap in r²SCAN is usually too narrow, so it needn't be nearer the real one than the gap without.", "The magnetic orders were compared without spin–orbit coupling, which is strong on Ir, and can change which is lowest.", "r²SCAN can choose the wrong magnetic order, or give one to a crystal that really has none."], "caution": "The crystal's structure or ground state is in some doubt; see the notes after the results.", "structure": {"cell": {"a": 9.476, "c": 8.977}, "sites": [["In", "18f", 0.0367, 0.2514, 0.6458], ["Ir", "3a", 0, 0, 0], ["O", "18f", 0.0224, 0.2201, 0.3956], ["O", "18f", 0.0252, 0.1834, 0.8849]], "relaxed_in": "r²SCAN", "starting_structure": "a calculated one from the Alexandria database"}, "values": {"energy_to_exchange_two_nearby_atoms_eV": 2.0}, "ground_state": {"method": "r²SCAN", "program": "dft", "energy_above_hull_meV_per_atom": 22, "magnetic_order": "antiferromagnetic"}, "notes_on_the_results": {"notes": ["The cheapest pair is In–Ir (3.88 Å), whose exchange takes 2.00 eV.", "The mean distance to the atoms that were nearest to each site goes from 2.20 to 1.95 Å with Ir on In's site (6 O) and from 1.93 to 2.18 Å with In on Ir's site (6 O, which end at 2.12 to 2.47 Å). The distances that shorten by 0.4 Å or more, to under 3.6 Å, are 1 In–O from 2.70 to 2.23 Å, 1 O–O from 3.09 to 2.68 Å, 1 O–O from 3.36 to 2.83 Å, 1 O–O from 3.64 to 3.12 Å and 1 O–O from 4.02 to 3.18 Å.", "The exchanged atoms' moments: Ir +1.0 μB, against +1.1 on its own site. Each is counted in a sphere whose size follows the atom's shortest bond, so part of a change can come from that. The crystal's gap in r²SCAN is 0.85 eV, and the swap leaves 1.0 empty states in it, about 0.5 eV above the valence band. Further empty levels lie down to about 0.2 eV under the conduction band.", "A learned potential (PET-OMat) gave DFT its first guesses, and found no other low minimum by pushing the atoms around this pair, leaving aside any in which it goes back. Also relaxed: In–Ir (3.52 Å), 0.07 eV higher; another In–Ir (3.52 Å), 0.11 eV higher; a third In–Ir (3.52 Å), 0.14 eV higher; another In–Ir (3.88 Å), 0.29 eV higher; a third In–Ir (3.88 Å), 0.34 eV higher.", "The remaining notes are on the crystal's structure and ground state.", "The ground state's band edges weren't searched for again with spin–orbit coupling, so its gap with that may be too wide.", "Without a U, the gap in r²SCAN of a compound with moments on an open d shell can be several times too narrow."]}, "run_times": {"this_property": ["The learned potential PET-OMat, relaxations of a supercell with an antisite pair (114 atoms, 6 defect positions): 87 s on 16 vCPUs (AMD EPYC).", "r²SCAN relaxation in a fixed cell, 7 runs (114 atoms, 8 k-points, spin-polarised): from 2.5 min (6 steps) to 6.3 min (9 steps) on 16 vCPUs (Intel Xeon), summing to 35 min.", "r²SCAN single point, 18 runs (spin-polarised): from 22 s (38 atoms, 24 k-points) to 9.4 min (114 atoms, 36 k-points) on 16 vCPUs, summing to 53 min.", "Together these used 24 vCPU-hours.", "Its runs, timed or not, include those on the perfect crystal."]}}